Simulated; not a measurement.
{"formula": "CsZnScSe3", "space_group": "Cmcm", "property": "Bader charges", "method": {"name": "r²SCAN+rVV10, with Bader's analysis of the density", "program": "our DFT code", "known_error": "In our tests on over 100 crystals, our DFT code's and VASP's mean charges of an element differed by 0.01 e in the median, and by about 0.3 e at most, in perchlorates, where our DFT code's match a calculation with all the electrons."}, "notes": ["A Bader charge is not an oxidation state: in a salt it's usually smaller, and in an alloy it also counts how the atoms share the space.", "Our own script averages the atoms' charges, and gives any maximum of the density on a bond between two like atoms of a non-metal or metalloid to those atoms.", "The remaining notes are on the crystal's structure and ground state.", "The gap in r²SCAN+rVV10 is typically 20 to 30% too narrow, by our tests."], "structure": {"cell": {"a": 3.979, "b": 15.824, "c": 10.48}, "sites": [["Cs", "4c", 0, 0.2564, 0.25], ["Zn", "4c", 0, 0.5391, 0.25], ["Sc", "4a", 0, 0, 0], ["Se", "4c", 0, 0.9452, 0.25], ["Se", "8f", 0, 0.3859, 0.5497]], "relaxed_in": "r²SCAN+rVV10", "starting_structure": "a calculated one, made by putting other elements into a structure from the Materials Project or the Crystallography Open Database and relaxing it with the learned potential PET-OMat"}, "values": {"mean_charges_e": {"Cs": 0.81, "Zn": 0.73, "Sc": 1.82, "Se": -1.12}, "mean_basin_volumes_Å3": {"Cs": 36.4, "Zn": 13.6, "Sc": 10.8, "Se": 34.7}}, "ground_state": {"method": "r²SCAN+rVV10", "program": "our DFT code", "energy_above_hull_meV_per_atom": 0, "magnetic_order": "none"}, "run_times": {"this_property": ["Our DFT code, r²SCAN+rVV10 single point with Bader charges (12 atoms, 120 k-points): 91 s on 4 vCPUs (Intel Xeon)."]}}